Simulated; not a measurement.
{"material": "amorphous SiO₂/largely crystalline HfO₂ with an oxide layer of Yb", "family": "dipole layers between amorphous silica and largely crystalline hafnia", "design": {"dopant": "Yb", "codopant": null, "share": 50}, "added_cations_1e14_per_cm2": {"Yb": 7.26}, "method": "Learned potentials made this structure. NEP89 quenched the two films, and PET-MAD relaxed them, and then, with every mass set to 25 u, melted the middle of the stack at 5000 K, held it at 3200 K for 4.5 ps, cooled it to 1400 K in 9 ps and then to 100 K, and relaxed it. r²SCAN in VASP at 420 eV (PAW, Γ point, dipole correction) then relaxed it for up to 12 steps, towards 0.12 eV/Å. Atoms tagged 0 stayed where the potentials put them, and those tagged 2 moved as one body. A threshold shift is the vacuum step of a blank, which is the same stack with a layer of HfO₂, less this stack's. The learned potential is poor for open 4f shells, so it melted Lu in place of Yb, and only the DFT relaxation tells the two apart. There Yb is trivalent, with its 4f electrons held in the core, so their levels are left out of the gap. Our DFT code has no PAW file of Eu, Gd or Yb with 4f in the core, so VASP calculated these cells. The undoped ones are our DFT code's.", "check_against_measurements": "This method missed its check: for six elements, differences between mean shifts were 0.32 V off, where 0.25 was allowed and predicting no change gives 0.44. That supports a large change's direction, and not its size. The other quantities are unchecked. No measured shift was compared for Yb.", "limits": "There is no silicon channel, gate metal or fixed charge, and the layer was put at the interface by hand. The potentials have no explicit long-range electrostatics. PET-MAD's energies favour large dipoles more than r²SCAN's do, so it probably exaggerates differences between layers. The slab's free faces can set its gap. The melt's height is fixed by an assumed volume for each oxide, which the added thickness mostly repeats.", "note": "This is one small glass. Its step scatters from glass to glass by 0.6 to 1.2 V, depending on the layer, so only the mean of many is a prediction. A state's shares are of its weight inside VASP's PAW spheres, and another division would give other shares.", "zero_of_the_shifts": "The blank only adds HfO₂ to HfO₂, which should shift nothing, yet its vacuum step lies 0.26 ± 0.05 V from that of the stack with no layer, for an unknown cause. So the zero of these shifts is unsure by about that much, and those from the blank were mostly more negative than the measured ones.", "threshold_shift_of_all_cells_V": {"mean": -0.272, "standard_error": 0.088, "cells": 127, "mean_from_the_stack_with_no_layer": -0.004}, "r2SCAN": {"vacuum_step_hafnia_less_silica_eV": 0.371, "slab_gap_eV": 3.645, "highest_filled_state_shares": {"O": 0.94, "Si": 0.0, "Hf": 0.06, "Yb": 0.0}, "lowest_empty_state_shares": {"O": 0.38, "Si": 0.15, "Hf": 0.08, "Yb": 0.39}, "threshold_shift_V": -1.139, "largest_force_left_eV_per_angstrom": 0.078, "dopants": {"Yb": {"effective_coordination_number": 5.56, "oxygen_bond_angstrom": 2.229, "share_of_its_oxygens_on_Si": 0.68, "share_of_its_oxygens_on_Hf": 0.47}}, "Si_O_Si_bridges": 40, "oxygens_on_one_Si": 17, "O_O_bonds": 0}, "structure_from_the_learned_potentials": {"cell_angstrom": [10.5, 10.5, 29.0], "elements": "O Si Si O O Si Si O O Si O O O O O O Si Si O O O O O Si O O O O O Si O O Si Si Si O O O O O Si O Si O O Si O Si O O O O O O Si Si Si O Si O Si O O O O O Si Si Si O O O O O Hf O O O O O Hf O Hf O Hf O O O O Hf O O O O O Hf O Hf Hf O Hf O O Hf Hf O O O O Hf O O Hf O O Hf Hf O Hf Hf O Hf Hf O O O Hf O O O O Hf O Hf O O Hf Hf O O O O O O Yb Yb O Yb Yb O Yb O O Yb O O O O O O Yb O Yb O", "tags": "10001001011011011111001100001111101001110010110010011001110010110010011122221221212122121122222112222121121211221221121211111121211221122211111111111111111111111111", "positions_angstrom": [[1.447, 2.064, 10.805], [0.858, 0.258, 6.502], [0.683, 7.931, 6.155], [0.767, 7.976, 7.785], [5.175, 3.068, 11.516], [5.648, 7.048, 6.409], [1.409, 3.101, 6.568], [7.16, 7.518, 14.11], [6.904, 7.275, 5.357], [3.259, 1.543, 15.032], [10.492, 9.732, 11.965], [8.52, 2.298, 8.03], [4.608, 1.734, 14.099], [6.414, 1.552, 9.625], [2.857, 6.079, 7.874], [2.489, 10.027, 12.518], [9.625, 6.14, 10.158], [5.091, 1.79, 10.57], [9.336, 7.591, 10.873], [1.686, 8.791, 10.245], [10.346, 3.455, 6.309], [1.143, 9.414, 5.621], [3.8, 2.262, 16.384], [9.378, 9.21, 10.849], [4.306, 6.373, 5.753], [8.108, 4.556, 6.808], [7.948, 8.412, 7.442], [8.141, 2.042, 5.557], [8.022, 9.971, 11.304], [7.618, 2.572, 9.323], [9.557, 3.61, 15.183], [3.179, 6.61, 10.467], [6.017, 7.225, 12.994], [8.178, 8.204, 5.821], [6.445, 9.71, 10.965], [1.36, 10.481, 8.025], [1.685, 6.778, 5.627], [3.765, 1.844, 9.627], [6.317, 9.309, 9.431], [0.654, 5.946, 9.617], [8.206, 0.493, 6.11], [6.148, 6.028, 7.557], [8.749, 2.572, 14.209], [6.993, 0.261, 7.205], [3.767, 4.664, 13.391], [1.504, 8.938, 11.879], [1.627, 2.932, 8.155], [8.802, 3.104, 6.634], [9.898, 9.628, 9.394], [5.395, 8.51, 7.138], [6.852, 3.969, 9.06], [10.055, 2.911, 12.786], [4.564, 7.62, 13.625], [9.749, 0.4, 6.625], [2.838, 5.842, 6.28], [2.32, 2.672, 9.623], [0.956, 7.335, 14.423], [6.074, 5.805, 12.263], [6.639, 9.308, 7.874], [1.596, 1.596, 5.934], [8.963, 3.59, 11.825], [2.412, 4.269, 5.995], [6.041, 8.511, 11.939], [8.623, 2.639, 10.571], [9.667, 7.594, 5.631], [8.064, 9.692, 5.116], [2.296, 5.819, 9.41], [0.899, 9.18, 8.876], [7.376, 5.182, 8.126], [8.524, 5.971, 8.976], [7.792, 3.41, 12.968], [2.734, 4.26, 9.915], [4.591, 6.556, 22.073], [4.261, 8.305, 23.884], [3.112, 10.056, 23.458], [7.07, 4.806, 23.838], [8.424, 3.76, 19.176], [9.514, 8.309, 23.881], [7.112, 10.059, 21.878], [3.004, 6.12, 19.324], [0.448, 1.306, 22.351], [4.871, 0.135, 17.786], [5.705, 4.805, 22.359], [8.812, 7.15, 18.959], [3.115, 3.055, 23.455], [1.817, 4.811, 23.834], [3.372, 10.416, 15.335], [7.118, 6.55, 21.876], [4.501, 7.728, 16.481], [4.861, 10.016, 19.645], [4.588, 3.056, 22.065], [4.587, 10.058, 22.073], [9.84, 6.559, 22.068], [1.816, 1.306, 23.824], [9.513, 4.811, 23.884], [1.59, 10.066, 19.692], [1.762, 3.246, 18.367], [8.368, 6.556, 23.461], [5.703, 1.308, 22.363], [9.511, 1.302, 23.879], [8.367, 3.057, 23.466], [6.035, 6.247, 18.056], [1.863, 3.06, 21.872], [4.261, 5.206, 18.238], [1.135, 6.578, 19.391], [7.118, 3.056, 21.88], [5.654, 5.359, 15.261], [9.839, 3.06, 22.076], [0.408, 1.264, 20.113], [8.307, 3.686, 16.911], [9.833, 10.056, 22.063], [7.072, 8.306, 23.83], [10.448, 3.116, 19.383], [1.863, 10.053, 21.871], [1.867, 6.555, 21.871], [6.558, 3.026, 19.647], [7.076, 6.694, 19.773], [4.257, 1.31, 23.884], [6.443, 6.968, 16.147], [3.115, 6.555, 23.459], [2.202, 8.057, 15.184], [2.854, 8.983, 16.94], [9.587, 7.22, 17.093], [4.6, 3.315, 18.824], [0.395, 4.888, 20.233], [7.308, 2.64, 15.207], [0.454, 4.81, 22.357], [1.968, 0.268, 17.742], [1.82, 8.308, 23.828], [6.828, 2.484, 17.675], [0.648, 8.357, 20.257], [8.366, 10.055, 23.46], [7.069, 1.31, 23.839], [3.172, 1.916, 18.315], [3.223, 8.884, 19.054], [4.26, 4.802, 23.878], [0.452, 8.31, 22.353], [5.701, 8.307, 22.359], [3.11, 4.98, 16.672], [10.012, 2.824, 17.443], [6.018, 4.931, 20.217], [5.932, 8.303, 20.144], [7.939, 8.431, 16.533], [5.927, 1.214, 20.223], [0.895, 1.32, 12.7], [4.221, 5.067, 11.452], [6.319, 10.151, 14.744], [8.28, 9.38, 14.642], [5.702, 3.743, 13.769], [1.862, 2.063, 14.47], [3.518, 6.143, 14.931], [0.256, 5.607, 17.633], [3.264, 0.802, 19.992], [5.851, 1.198, 16.17], [8.188, 5.726, 16.553], [1.244, 7.623, 12.79], [5.329, 0.343, 11.443], [9.32, 5.065, 11.328], [10.055, 7.928, 14.994], [9.124, 0.965, 14.162], [4.533, 9.827, 13.563], [1.015, 8.073, 17.67], [1.037, 4.13, 16.282], [1.21, 5.769, 14.734]]}, "structure_after_r2SCAN": {"cell_angstrom": [10.5, 10.5, 29.0], "elements": "O Si Si O O Si Si O O Si O O O O O O Si Si O O O O O Si O O O O O Si O O Si Si Si O O O O O Si O Si O O Si O Si O O O O O O Si Si Si O Si O Si O O O O O Si Si Si O O O O O Hf O O O O O Hf O Hf O Hf O O O O Hf O O O O O Hf O Hf Hf O Hf O O Hf Hf O O O O Hf O O Hf O O Hf Hf O Hf Hf O Hf Hf O O O Hf O O O O Hf O Hf O O Hf Hf O O O O O O Yb Yb O Yb Yb O Yb O O Yb O O O O O O Yb O Yb O", "tags": "10001001011011011111001100001111101001110010110010011001110010110010011122221221212122121122222112222121121211221221121211111121211221122211111111111111111111111111", "positions_angstrom": [[1.437, 1.996, 10.778], [0.858, 0.258, 6.502], [0.683, 7.931, 6.155], [0.767, 7.976, 7.785], [5.219, 3.057, 11.502], [5.648, 7.048, 6.409], [1.409, 3.101, 6.568], [7.246, 7.475, 14.027], [6.904, 7.275, 5.357], [3.341, 1.499, 14.978], [10.516, 9.719, 11.956], [8.52, 2.298, 8.03], [4.68, 1.699, 14.038], [6.442, 1.545, 9.629], [2.857, 6.079, 7.874], [2.518, 10.016, 12.515], [9.622, 6.165, 10.133], [5.109, 1.773, 10.566], [9.337, 7.614, 10.842], [1.698, 8.797, 10.229], [10.346, 3.455, 6.309], [1.143, 9.414, 5.621], [3.894, 2.182, 16.341], [9.397, 9.231, 10.84], [4.306, 6.373, 5.753], [8.108, 4.556, 6.808], [7.948, 8.412, 7.442], [8.141, 2.042, 5.557], [8.043, 10.006, 11.274], [7.634, 2.581, 9.334], [9.632, 3.587, 15.149], [3.182, 6.603, 10.449], [6.097, 7.172, 12.924], [8.178, 8.204, 5.821], [6.471, 9.706, 10.952], [1.36, 10.481, 8.025], [1.685, 6.778, 5.627], [3.781, 1.854, 9.626], [6.314, 9.313, 9.419], [0.646, 5.952, 9.581], [8.206, 0.493, 6.11], [6.148, 6.028, 7.557], [8.823, 2.559, 14.174], [6.993, 0.261, 7.205], [3.853, 4.626, 13.358], [1.536, 8.93, 11.868], [1.627, 2.932, 8.155], [8.802, 3.104, 6.634], [9.902, 9.647, 9.378], [5.395, 8.51, 7.138], [6.852, 3.969, 9.06], [10.179, 2.999, 12.73], [4.632, 7.55, 13.534], [9.749, 0.4, 6.625], [2.838, 5.842, 6.28], [2.313, 2.651, 9.63], [1.037, 7.278, 14.376], [6.145, 5.754, 12.181], [6.639, 9.308, 7.874], [1.596, 1.596, 5.934], [9.033, 3.614, 11.804], [2.412, 4.269, 5.995], [6.117, 8.463, 11.874], [8.666, 2.663, 10.554], [9.667, 7.594, 5.631], [8.064, 9.692, 5.116], [2.286, 5.809, 9.41], [0.899, 9.18, 8.876], [7.376, 5.182, 8.126], [8.52, 5.991, 8.951], [7.869, 3.389, 12.943], [2.709, 4.248, 9.921], [4.643, 6.449, 21.94], [4.313, 8.199, 23.751], [3.164, 9.949, 23.325], [7.122, 4.699, 23.705], [8.486, 3.664, 19.086], [9.566, 8.202, 23.748], [7.164, 9.953, 21.745], [3.075, 6.012, 19.239], [0.5, 1.2, 22.218], [4.929, 0.04, 17.705], [5.757, 4.699, 22.226], [8.838, 7.095, 18.869], [3.167, 2.949, 23.322], [1.869, 4.705, 23.701], [3.463, 10.37, 15.267], [7.17, 6.443, 21.743], [4.616, 7.702, 16.367], [4.917, 9.916, 19.561], [4.64, 2.949, 21.932], [4.639, 9.952, 21.94], [9.892, 6.453, 21.935], [1.868, 1.2, 23.691], [9.565, 4.705, 23.751], [1.641, 9.961, 19.588], [1.819, 3.135, 18.29], [8.42, 6.45, 23.328], [5.755, 1.202, 22.23], [9.563, 1.195, 23.746], [8.419, 2.95, 23.333], [6.078, 6.169, 17.961], [1.915, 2.953, 21.739], [4.352, 5.085, 18.214], [1.218, 6.478, 19.322], [7.17, 2.95, 21.747], [5.754, 5.325, 15.152], [9.891, 2.954, 21.943], [0.454, 1.145, 19.996], [8.385, 3.618, 16.878], [9.885, 9.95, 21.93], [7.124, 8.199, 23.697], [10.516, 3.009, 19.305], [1.915, 9.947, 21.738], [1.919, 6.449, 21.738], [6.612, 2.92, 19.56], [7.115, 6.607, 19.672], [4.309, 1.204, 23.751], [6.538, 6.896, 16.09], [3.167, 6.448, 23.326], [2.295, 8.01, 15.115], [2.943, 8.919, 16.877], [9.659, 7.144, 17.043], [4.66, 3.188, 18.752], [0.459, 4.784, 20.118], [7.404, 2.55, 15.157], [0.506, 4.704, 22.224], [2.044, 0.172, 17.641], [1.872, 8.202, 23.695], [6.888, 2.405, 17.593], [0.716, 8.254, 20.147], [8.418, 9.949, 23.327], [7.121, 1.204, 23.706], [3.233, 1.815, 18.25], [3.286, 8.791, 18.958], [4.312, 4.695, 23.746], [0.504, 8.203, 22.22], [5.753, 8.201, 22.226], [3.228, 4.893, 16.624], [10.078, 2.733, 17.373], [6.046, 4.833, 20.083], [5.977, 8.197, 20.03], [8.012, 8.36, 16.438], [5.974, 1.112, 20.107], [0.875, 1.297, 12.737], [4.251, 5.061, 11.432], [6.415, 10.114, 14.648], [8.356, 9.298, 14.579], [5.772, 3.696, 13.717], [1.926, 2.029, 14.464], [3.61, 6.1, 14.906], [0.326, 5.533, 17.553], [3.318, 0.687, 19.894], [5.914, 1.118, 16.117], [8.259, 5.66, 16.506], [1.277, 7.597, 12.743], [5.338, 0.319, 11.424], [9.318, 5.101, 11.301], [10.127, 7.859, 14.936], [9.285, 0.973, 14.019], [4.584, 9.752, 13.53], [1.089, 7.989, 17.59], [1.13, 4.061, 16.232], [1.324, 5.716, 14.681]]}, "run_times": ["melt and quench of 2 cells with the learned potential PET-MAD, 64 runs (164 atoms): 2,050 to 5,884 s each on 4 vCPUs (AMD EPYC, Intel Xeon).", "r²SCAN relaxation in VASP, 128 runs (164 atoms): 921 to 14,231 s each on 16 vCPUs (AMD EPYC, Intel Xeon).", "HSE06 single point in VASP, 4 runs (164 atoms): 1,206 to 1,840 s each on 16 vCPUs (AMD EPYC)."]}